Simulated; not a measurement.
{"material": "amorphous In₀.₆Ta₀.₄O₁.₉ on GaP", "family": "amorphous insulators on silicon, germanium and other cubic channels", "design": {"channel": "GaP", "host": "In", "guest": "Ta", "share": 0.4, "nitrogen": 0}, "what": "one cell of amorphous In₀.₆Ta₀.₄O₁.₉", "formula": "In23Ta15O72", "method": "Quenched from the melt with the learned potential PET-MAD, which also gave the vibrations, and relaxed with its cell in r²SCAN (our DFT code). The gap with vibrations is from one snapshot, so its difference from the gap at rest is noisy. A gap is at Γ. It passes over one filled level for every 20 anions, and up to as many empty ones that are spread over fewer than ten atoms. The optical permittivity is from r²SCAN in VASP.", "check_against_measurements": {"summary": "This method failed its check, against internal photoemission from one group on 12 channels and photoemission from seven groups on silicon. Between channels, a change in the insulator's conduction edge over the channel's valence edge was 0.68 eV off (root mean square), where 0.5 was allowed and predicting no change gives 0.70. A change of insulator was 0.69 eV off for electrons, against 0.64, and 0.87 for holes, against 0.92. Without silica, both were about twice as far off as predicting no change. Against internal photoemission, the conduction edges of insulators other than silica lay 0.5 eV too low on silicon, on average, and 0.5 eV too high on germanium. Barriers for holes were 0.7 eV too high on average, and Al₂O₃'s and HfO₂'s on silicon 0.9 to 2.3 eV too high. Nine of the alloy channels weren't compared, SiGe among them. The channel's gap, which the barrier for electrons subtracts, is unchecked, as are the density, the permittivity and the bonds.", "properties": {}}, "caveats": ["By our own rule, a cell is partly crystallised if its cations' strongest Bragg peak is over half a perfect crystal's. Glassy ones have 0.15 to 0.4 of it, and some lie between.", "The hybrid's gaps of these glasses can miss those of real films by about 2 eV either way. Silica's is 9.9 eV against a measured 8.9 (Afanas'ev and Stesmans, 2000)."], "quench_ps": 14.7, "partly_crystallised": false, "density_g_cm3": 6.917, "optical_permittivity_zz": 3.904, "gap_ev": {"r2scan": 2.948, "hse06": 3.978, "dielectric_dependent_pbe0": 4.777, "dielectric_dependent_pbe0_with_vibrations": 4.585}, "cations": {"In": {"anions_around": 5.435, "median_bond_angstrom": 2.149}, "Ta": {"anions_around": 5.8, "median_bond_angstrom": 1.965}}, "largest_force_left_ev_angstrom": 0.048, "structure_from_learned_potential": {"lattice_angstrom": [[11.605, 0.0, 0.0], [0.0, 11.605, 0.0], [0.0, 0.0, 11.605]], "sites_fractional": [["In", 0.8357, 0.7787, 0.3644], ["O", 0.9337, 0.0259, 0.7141], ["O", 0.2899, 0.9802, 0.3995], ["In", 0.8969, 0.2719, 0.5635], ["O", 0.1813, 0.9802, 0.6092], ["O", 0.0438, 0.3845, 0.8622], ["O", 0.3436, 0.1686, 0.2346], ["Ta", 0.7843, 0.6178, 0.0809], ["O", 0.8241, 0.2765, 0.7261], ["O", 0.6238, 0.3953, 0.3306], ["O", 0.3876, 0.4894, 0.6029], ["O", 0.8361, 0.0796, 0.2516], ["O", 0.2788, 0.1841, 0.5055], ["O", 0.1258, 0.083, 0.8751], ["Ta", 0.8308, 0.1386, 0.0821], ["In", 0.3385, 0.6107, 0.4833], ["O", 0.2214, 0.5311, 0.0423], ["O", 0.4913, 0.437, 0.1073], ["In", 0.0783, 0.7912, 0.5181], ["In", 0.9216, 0.7036, 0.8206], ["O", 0.8678, 0.5092, 0.9778], ["In", 0.6603, 0.2174, 0.7607], ["In", 0.2563, 0.8454, 0.2721], ["O", 0.4567, 0.7545, 0.4745], ["Ta", 0.5455, 0.9869, 0.6819], ["O", 0.0253, 0.16, 0.5345], ["O", 0.5423, 0.6723, 0.6796], ["O", 0.466, 0.4884, 0.8447], ["O", 0.7282, 0.2085, 0.4855], ["Ta", 0.8233, 0.931, 0.6558], ["Ta", 0.6391, 0.3581, 0.4873], ["O", 0.6051, 0.6531, 0.3518], ["O", 0.9919, 0.0993, 0.0941], ["O", 0.4033, 0.9041, 0.7094], ["In", 0.4223, 0.1243, 0.397], ["In", 0.2246, 0.6667, 0.9122], ["O", 0.4916, 0.2758, 0.4707], ["Ta", 0.5547, 0.5275, 0.2605], ["O", 0.3909, 0.7086, 0.9373], ["O", 0.1694, 0.7437, 0.1335], ["O", 0.6042, 0.523, 0.5319], ["Ta", 0.0139, 0.77, 0.0942], ["In", 0.0555, 0.2258, 0.9566], ["O", 0.0772, 0.3293, 0.1061], ["O", 0.0417, 0.9006, 0.9987], ["In", 0.0914, 0.9484, 0.7618], ["In", 0.2597, 0.554, 0.2134], ["Ta", 0.5789, 0.8007, 0.2294], ["Ta", 0.5947, 0.3121, 0.0581], ["O", 0.2379, 0.74, 0.568], ["In", 0.3739, 0.308, 0.6053], ["O", 0.5749, 0.3451, 0.6556], ["O", 0.5059, 0.1862, 0.0407], ["Ta", 0.1162, 0.4381, 0.7237], ["In", 0.4062, 0.8747, 0.8862], ["In", 0.709, 0.8616, 0.9453], ["O", 0.1133, 0.1579, 0.3187], ["In", 0.0423, 0.4909, 0.0356], ["O", 0.9924, 0.8113, 0.679], ["O", 0.5628, 0.0888, 0.2909], ["O", 0.8599, 0.7613, 0.9962], ["O", 0.7654, 0.0283, 0.994], ["O", 0.6415, 0.8591, 0.6035], ["O", 0.0506, 0.6667, 0.943], ["O", 0.9504, 0.6162, 0.1465], ["O", 0.3502, 0.9743, 0.0256], ["O", 0.9743, 0.6751, 0.4361], ["O", 0.7932, 0.8237, 0.7817], ["O", 0.6691, 0.8713, 0.3511], ["O", 0.2269, 0.3847, 0.2664], ["O", 0.4331, 0.8733, 0.2438], ["O", 0.5083, 0.6605, 0.157], ["Ta", 0.1515, 0.082, 0.4815], ["O", 0.2178, 0.8718, 0.8785], ["O", 0.6915, 0.4997, 0.1439], ["Ta", 0.1973, 0.2423, 0.2052], ["O", 0.6561, 0.3251, 0.9108], ["O", 0.77, 0.6911, 0.5181], ["O", 0.4883, 0.0144, 0.5301], ["O", 0.5052, 0.1369, 0.7344], ["O", 0.9317, 0.5502, 0.7319], ["O", 0.5726, 0.9233, 0.8452], ["O", 0.7108, 0.0478, 0.6921], ["O", 0.2425, 0.6784, 0.3413], ["O", 0.6967, 0.512, 0.7667], ["O", 0.666, 0.6699, 0.974], ["O", 0.8395, 0.9367, 0.4902], ["O", 0.9494, 0.8415, 0.2289], ["In", 0.896, 0.5591, 0.553], ["In", 0.343, 0.8844, 0.5442], ["O", 0.6032, 0.8895, 0.0981], ["O", 0.8758, 0.2475, 0.967], ["O", 0.4075, 0.5179, 0.3259], ["O", 0.1842, 0.5759, 0.7588], ["In", 0.0043, 0.0136, 0.2574], ["O", 0.0294, 0.4176, 0.5848], ["In", 0.7139, 0.0518, 0.3815], ["In", 0.4653, 0.0463, 0.1458], ["Ta", 0.55, 0.5088, 0.7094], ["In", 0.8326, 0.4119, 0.8381], ["O", 0.7476, 0.7232, 0.2036], ["O", 0.8036, 0.4137, 0.5047], ["O", 0.231, 0.33, 0.7094], ["O", 0.1689, 0.9706, 0.177], ["In", 0.5065, 0.5853, 0.9863], ["O", 0.2106, 0.163, 0.0524], ["O", 0.7157, 0.248, 0.1411], ["Ta", 0.1831, 0.9971, 0.0131], ["Ta", 0.606, 0.7099, 0.5347], ["O", 0.073, 0.9405, 0.4112]]}, "structure_after_r2scan": {"lattice_angstrom": [[11.83, 0.409, -0.202], [0.409, 11.341, 0.166], [-0.202, 0.166, 11.664]], "sites_fractional": [["In", 0.8409, 0.7723, 0.3627], ["O", 0.9201, 0.0391, 0.6747], ["O", 0.2853, 0.9789, 0.4012], ["In", 0.8819, 0.2138, 0.5898], ["O", 0.1837, 0.9871, 0.6157], ["O", 0.047, 0.3804, 0.8597], ["O", 0.3343, 0.1635, 0.2327], ["Ta", 0.7946, 0.6218, 0.0852], ["O", 0.8281, 0.2593, 0.75], ["O", 0.6362, 0.3919, 0.3356], ["O", 0.4028, 0.4807, 0.6042], ["O", 0.8241, 0.0737, 0.2464], ["O", 0.2864, 0.1873, 0.5052], ["O", 0.1, 0.0848, 0.8752], ["Ta", 0.8138, 0.1481, 0.0817], ["In", 0.3452, 0.6047, 0.4813], ["O", 0.2281, 0.52, 0.0392], ["O", 0.4994, 0.4469, 0.0993], ["In", 0.078, 0.7909, 0.5192], ["In", 0.9179, 0.691, 0.8278], ["O", 0.8752, 0.5325, 0.9617], ["In", 0.6658, 0.2041, 0.773], ["In", 0.264, 0.8445, 0.2763], ["O", 0.4549, 0.7503, 0.4667], ["Ta", 0.5477, 0.9828, 0.6771], ["O", 0.0436, 0.1906, 0.5414], ["O", 0.5465, 0.6772, 0.6657], ["O", 0.4728, 0.5011, 0.8417], ["O", 0.7297, 0.1884, 0.488], ["Ta", 0.8201, 0.9173, 0.6467], ["Ta", 0.6483, 0.3511, 0.494], ["O", 0.6064, 0.6478, 0.3445], ["O", 0.9735, 0.1056, 0.1005], ["O", 0.4079, 0.9068, 0.7068], ["In", 0.4213, 0.1308, 0.3964], ["In", 0.2278, 0.6692, 0.9188], ["O", 0.503, 0.2745, 0.4757], ["Ta", 0.5623, 0.5221, 0.2516], ["O", 0.3892, 0.715, 0.94], ["O", 0.1739, 0.7335, 0.1322], ["O", 0.6108, 0.5247, 0.5291], ["Ta", 0.0155, 0.773, 0.0991], ["In", 0.0338, 0.2275, 0.9646], ["O", 0.0653, 0.3341, 0.1091], ["O", 0.0377, 0.9038, 0.0008], ["In", 0.0799, 0.958, 0.7531], ["In", 0.2604, 0.5552, 0.2096], ["Ta", 0.5815, 0.801, 0.2282], ["Ta", 0.5634, 0.2997, 0.0433], ["O", 0.2407, 0.7367, 0.568], ["In", 0.394, 0.2901, 0.6201], ["O", 0.5962, 0.3449, 0.659], ["O", 0.4699, 0.1818, 0.0278], ["Ta", 0.1331, 0.4368, 0.7287], ["In", 0.3982, 0.8832, 0.8806], ["In", 0.7086, 0.8753, 0.949], ["O", 0.1088, 0.1627, 0.3189], ["In", 0.0514, 0.4963, 0.0253], ["O", 0.9842, 0.8183, 0.6756], ["O", 0.5535, 0.0883, 0.2887], ["O", 0.8604, 0.7748, 0.0112], ["O", 0.7561, 0.051, 0.9753], ["O", 0.6542, 0.8573, 0.6054], ["O", 0.0535, 0.6741, 0.9453], ["O", 0.9587, 0.613, 0.1472], ["O", 0.3399, 0.9694, 0.0246], ["O", 0.9806, 0.6723, 0.4417], ["O", 0.8006, 0.8288, 0.789], ["O", 0.6565, 0.8576, 0.3664], ["O", 0.2214, 0.3863, 0.2656], ["O", 0.432, 0.874, 0.2397], ["O", 0.5211, 0.6682, 0.1483], ["Ta", 0.1572, 0.0941, 0.485], ["O", 0.2102, 0.8757, 0.8746], ["O", 0.7053, 0.5093, 0.1486], ["Ta", 0.187, 0.2454, 0.2061], ["O", 0.6327, 0.3118, 0.9075], ["O", 0.774, 0.6763, 0.5094], ["O", 0.4846, 0.0075, 0.5274], ["O", 0.5035, 0.1454, 0.7164], ["O", 0.929, 0.5449, 0.7281], ["O", 0.5651, 0.9272, 0.8469], ["O", 0.7072, 0.0402, 0.6966], ["O", 0.2431, 0.6755, 0.3425], ["O", 0.6953, 0.514, 0.777], ["O", 0.6749, 0.6841, 0.9751], ["O", 0.8349, 0.9238, 0.4813], ["O", 0.959, 0.8403, 0.2362], ["In", 0.9089, 0.54, 0.5476], ["In", 0.3418, 0.8786, 0.5475], ["O", 0.6047, 0.9052, 0.1037], ["O", 0.8582, 0.2741, 0.9847], ["O", 0.4168, 0.5168, 0.3106], ["O", 0.1866, 0.5764, 0.7724], ["In", 0.0014, 0.0174, 0.2627], ["O", 0.0707, 0.4498, 0.5812], ["In", 0.7065, 0.0438, 0.374], ["In", 0.4533, 0.0434, 0.1444], ["Ta", 0.5534, 0.5123, 0.7076], ["In", 0.8411, 0.4156, 0.8324], ["O", 0.753, 0.7306, 0.2073], ["O", 0.8119, 0.3882, 0.5272], ["O", 0.2545, 0.327, 0.7204], ["O", 0.1619, 0.9653, 0.1768], ["In", 0.5246, 0.5988, 0.9769], ["O", 0.1923, 0.1591, 0.0541], ["O", 0.6819, 0.2395, 0.1393], ["Ta", 0.1752, 0.9939, 0.0125], ["Ta", 0.6122, 0.7053, 0.5191], ["O", 0.067, 0.9563, 0.4247]]}, "run_times": ["r²SCAN and HSE06 on the channel's crystal in our DFT code (8 atoms): 15 s on 16 vCPUs (AMD EPYC).", "melt, quench and vibrations of the glass with PET-MAD, 6 runs (110 atoms): 919 to 1,064 s each on 4 vCPUs (Intel Xeon).", "r²SCAN relaxation of the glass in our DFT code, 6 runs (110 atoms): 269 to 684 s each on 16 vCPUs (AMD EPYC, Intel Xeon).", "levels of the glass in our DFT code, once with HSE06 and twice with dielectric-dependent PBE0, 6 runs (110 atoms): 486 to 1,222 s each on 16 vCPUs (Intel Xeon).", "melt and quench of the insulator on the channel with PET-MAD, 10 runs (222 atoms): 663 to 2,056 s each on 16 vCPUs (AMD EPYC, Intel Xeon).", "r²SCAN relaxation of the stack in our DFT code, 10 runs (222 atoms): 133 to 417 s each on 16 vCPUs (AMD EPYC, Intel Xeon)."]}